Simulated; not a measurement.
{"formula": "Cu3Zn4Al", "space_group": "C2/m", "property": "plasma frequency and Fermi velocity", "method": {"name": "r²SCAN", "program": "The DFT code and BoltzTraP2 26.3.1", "known_error": "In our tests on 28 metals, its plasma frequencies missed the measured ones by 13% in the median and were mostly too high, most of all in the magnets Fe and FeSn, at 1.7 and 2.6 times the measured."}, "notes": ["BoltzTraP2 interpolated the bands from 12844 irreducible k-points. The sums over the Fermi surface are at 300 K, without spin–orbit coupling. The plasma frequency is Drude's, unscreened. All electrons are taken to have one mean free path λ, which isn't calculated. Correlations that make electrons heavier are left out."], "structure": {"cell": {"a": 17.383, "b": 2.811, "c": 4.337, "beta": 102.87}, "sites": [["Cu", "2a", 0, 0, 0], ["Cu", "4i", 0.1235, 0, 0.5216], ["Zn", "4i", 0.2529, 0, 0.2553], ["Zn", "4i", 0.3768, 0, -0.0279], ["Al", "2d", 0, 0.5, 0.5]], "relaxed_in": "r²SCAN", "starting_structure": "a calculated one from the Alexandria database"}, "values": {"plasma_frequency_eV": 7.72, "rms_fermi_velocity_1e5_m_per_s": 12.5, "resistivity_times_mean_free_path_1e-16_ohm_m2": 10.7, "lowest_plasma_frequency_eV": 7.55, "highest_plasma_frequency_eV": 7.97, "resistivity_times_mean_free_path_along_best_axis_1e-16_ohm_m2": 10.4, "resistivity_times_mean_free_path_along_worst_axis_1e-16_ohm_m2": 11.0}, "ground_state": {"method": "r²SCAN", "program": "dft", "energy_above_hull_meV_per_atom": 37, "magnetic_order": "none"}, "notes_on_the_results": {"notes": ["The plasma frequency is 7.97 eV at 5° from a, 7.63 along b and 7.55 at 5° from the normal to the ab plane, with a root mean square of 7.72. On their own k-mesh, these sums have 0.19 states per eV and atom at the Fermi level.", "The resistivity times λ is 10.4 × 10⁻¹⁶ Ω m² at 3° from the normal to the bc plane, 10.8 along b and 11.0 at 3° from c, with a harmonic mean of 10.7."]}, "run_times": {"this_property": ["r²SCAN single point with band energies, 18 runs (8 atoms, 405 k-points): from 10 s (bands at 574 k-points) to 22 s (bands at 1,605 k-points) on 16 vCPUs (AMD EPYC), summing to 4.8 min.", "BoltzTraP2, band interpolation and Boltzmann transport, 3 runs (8 atoms): from 8 s (3 bands, 214 irreducible k-points) to 16 s (5 bands, 1,671 irreducible k-points) on 4 vCPUs (AMD EPYC), summing to 35 s.", "BoltzTraP2, band interpolation and Boltzmann transport, 2 runs (8 atoms, 5 bands): 44 s (4,225 irreducible k-points) and 11 min (12,844 irreducible k-points) on 32 vCPUs.", "Together these used 7.3 vCPU-hours."]}}